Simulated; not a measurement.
{"formula": "KFeNp2S4", "space_group": "Cmcm", "property": "band gap", "method": {"name": "HSE06, without phonons or spin–orbit coupling", "program": "dft", "known_error": "We have no test on such magnets, and in our tests on four magnetic dioxides of actinides HSE06 missed the measured gap by 0.3 eV on average."}, "notes": ["Whether the gap is direct is judged in the zone of the magnetic cell, which is twice as large as the crystal's primitive cell and folds its bands.", "Spin–orbit coupling, which is left out, splits the 5f bands of neptunium, and may change this gap markedly.", "HSE06 can open a false gap in a magnetic chalcogenide, pnictide or intermetallic compound of V, Cr, Fe, Co or Ni that is really a metal, or make a real gap far too wide: in one of our tests three times the measured one.", "HSE06 with spin–orbit coupling isn't set up here for magnets.", "The remaining notes are on the crystal's structure and ground state.", "A partly filled 5f shell has several states in r²SCAN, and a calculation can end in one that is up to 0.1 eV per atom above the lowest, with another gap and another ranking of the magnetic orders.", "The ground state's moments on neptunium are the spins alone, without the orbital moments that spin–orbit coupling brings. The real moments on neptunium, and their order, may be quite different, or they may vanish.", "r²SCAN puts the filled 5f levels of neptunium too high and the empty ones too low, so the real gap may be much wider than r²SCAN's.", "r²SCAN can choose the wrong magnetic order, or give one to a crystal that really has none.", "r²SCAN puts the magnetic metals Cr, Fe and Co too low in energy beside many of their compounds, so this crystal's energy above the hull may be too high."], "caution": "Some of these results are doubtful; see the notes after them.", "structure": {"cell": {"a": 4.009, "b": 13.907, "c": 13.704}, "sites": [["K", "4c", 0, 0.1092, 0.25], ["Fe", "4c", 0, 0.8442, 0.25], ["Np", "8f", 0, 0.3665, 0.0596], ["S", "4a", 0, 0, 0], ["S", "4c", 0, 0.4354, 0.25], ["S", "8f", 0, 0.2604, 0.6156]], "relaxed_in": "r²SCAN", "starting_structure": "a calculated one from the Alexandria database"}, "values": {"band_gap_eV": 0.85, "gap_type": "direct", "least_direct_gap_eV": 0.85, "band_gap_with_spin_orbit_eV": null}, "ground_state": {"method": "r²SCAN", "program": "dft", "energy_above_hull_meV_per_atom": 59, "band_gap_eV": 0.14, "band_gap_with_spin_orbit_eV": 0.0, "magnetic_order": "antiferromagnetic"}, "notes_on_the_results": {"notes": ["HSE06's state is the lower of two that were found with the d or f orbitals filled differently, by 22 meV per atom."]}, "run_times": {"this_property": ["HSE06 single point with band energies, 3 runs (32 atoms, 12 k-points, spin-polarised): from 46 min (bands at 7 k-points) to 82 min (bands at 6 k-points) on 32 vCPUs (Intel Xeon), summing to 2.9 h.", "PBEsol+U single point, 2 runs (32 atoms, 4 k-points, spin-polarised): 42 s to 8.1 min each on 4 vCPUs (Intel Xeon).", "PBEsol+U search for the lowest filling of the orbitals (32 atoms, 4 k-points, spin-polarised, light settings): 11 min on 16 vCPUs (Intel Xeon).", "Together these used 98 vCPU-hours."]}}